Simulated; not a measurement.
{"formula": "TlSbSe2", "space_group": "P2_1/m", "property": "band gap under pressure", "method": {"name": "r²SCAN+rVV10, from cells of slightly less and more volume with the shape and atoms relaxed, at 0 K", "program": "dft", "known_error": "In our tests of r²SCAN on nine mostly stiff crystals without moments, the gap's dE/d ln V was on average 1.0 eV from the measured one and its dE/dP 7 meV per GPa, though a soft crystal's error per GPa can be many times that."}, "notes": ["The slopes leave out spin–orbit coupling, which can change them.", "The remaining notes are on the crystal's structure and ground state.", "Without spin–orbit coupling, a narrow gap in r²SCAN+rVV10 of a compound of Sb, Te, Hg or Tl can be too wide as well as too narrow."], "structure": {"cell": {"a": 9.125, "b": 4.1, "c": 12.734, "beta": 109.8}, "sites": [["Tl", "2e", 0.0551, 0.25, 0.3558], ["Tl", "2e", 0.6862, 0.25, 0.1416], ["Sb", "2e", 0.1876, 0.25, 0.1106], ["Sb", "2e", 0.5818, 0.25, 0.3894], ["Se", "2e", 0.0603, 0.25, 0.8954], ["Se", "2e", 0.2073, 0.25, 0.6067], ["Se", "2e", 0.6065, 0.25, 0.8852], ["Se", "2e", 0.6541, 0.25, 0.6049]], "relaxed_in": "r²SCAN+rVV10", "starting_structure": "a measured one from the Crystallography Open Database"}, "values": {"gap_slope_with_pressure_meV_per_GPa": -57.2, "gap_slope_with_log_volume_eV": 1.77, "least_direct_gap_slope_with_log_volume_eV": 1.88, "hydrostatic_bulk_modulus_GPa": 30.9}, "ground_state": {"method": "r²SCAN+rVV10", "program": "dft", "energy_above_hull_meV_per_atom": 0, "band_gap_eV": 0.81, "band_gap_with_spin_orbit_eV": 0.71, "magnetic_order": "none"}, "notes_on_the_results": {"notes": ["With 2% less and more volume (steps of 0.02 in ln V), and the shape and atoms relaxed, the pressure changes by +0.66 and −0.58 GPa, which is a bulk modulus of 30.9 GPa. Each 1% of volume changes a by 0.30%, b by 0.19% and c by 0.44%, and the angles too.", "The r²SCAN+rVV10 gap changes by −35 meV when squeezed and by +36 meV when stretched, so dE/d ln V is 1.77 eV and dE/dP is −57.2 meV per GPa.", "The least direct gap changes by −37 meV when squeezed and by +39 meV when stretched, so its dE/d ln V is 1.88 eV and its dE/dP is −60.9 meV per GPa.", "The remaining notes are on the crystal's structure and ground state.", "The crystal's relaxation began in space group P2_1 with 16 atoms in the primitive cell, and ended within 0.03 Å of the higher symmetry of space group P2_1/m."]}, "run_times": {"this_property": ["r²SCAN+rVV10 relaxation in a fixed cell, 7 runs (16 atoms, 96 k-points): from 18 s (1 step) to 80 s (7 steps) on 16 vCPUs (AMD EPYC), summing to 5.3 min.", "r²SCAN+rVV10 single point with band energies, 3 runs (16 atoms, 24 k-points, bands at 34 k-points): 10 to 48 s each on 16 vCPUs, summing to 77 s.", "Together these used 1.8 vCPU-hours."]}}